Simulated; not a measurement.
{"material": "amorphous SiO₂/largely crystalline HfO₂ with an oxide layer of 75% Y and 25% Tl", "family": "dipole layers between amorphous silica and largely crystalline hafnia", "design": {"dopant": "Tl", "codopant": "Y", "share": 75}, "added_cations_1e14_per_cm2": {"Tl": 1.81, "Y": 5.44}, "method": "Learned potentials made this structure. NEP89 quenched the two films, and PET-MAD relaxed them, and then, with every mass set to 25 u, melted the middle of the stack at 5000 K, held it at 3200 K for 4.5 ps, cooled it to 1400 K in 9 ps and then to 100 K, and relaxed it. r²SCAN at 500 eV (PAW, Γ point, dipole correction) then relaxed it for up to 12 steps, towards 0.12 eV/Å. Atoms tagged 0 stayed where the potentials put them, and those tagged 2 moved as one body. The undoped stacks' and crystalline oxides' values were calculated beforehand in the DFT code, with the same PAW files. A threshold shift is the vacuum step of a blank, which is the same stack with a layer of HfO₂, less this stack's.", "check_against_measurements": "This method missed its check: for six elements, differences between mean shifts were 0.32 V off, where 0.25 was allowed and predicting no change gives 0.44. That supports a large change's direction, and not its size. The other quantities are unchecked. No measured shift was compared for Tl. Measured with Y alone, in other stacks: −0.14 V for 0.1 nm of its oxide, and −0.22 V for 0.7 nm (Zheng et al., IEEE Transactions on Electron Devices, 2022).", "limits": "There is no silicon channel, gate metal or fixed charge, and the layer was put at the interface by hand. The potentials have no explicit long-range electrostatics. PET-MAD's energies favour large dipoles more than r²SCAN's do, so it probably exaggerates differences between layers. The slab's free faces can set its gap. The melt's height is fixed by an assumed volume for each oxide, which the added thickness mostly repeats.", "note": "This is one small glass. Its step scatters from glass to glass by 0.6 to 1.2 V, depending on the layer, so only the mean of many is a prediction. A state's shares are as the DFT code divides it among the atoms, and another division would give other shares.", "zero_of_the_shifts": "The blank only adds HfO₂ to HfO₂, which should shift nothing, yet its vacuum step lies 0.26 ± 0.05 V from that of the stack with no layer, for an unknown cause. So the zero of these shifts is unsure by about that much, and those from the blank were mostly more negative than the measured ones.", "threshold_shift_of_all_cells_V": {"mean": -0.614, "standard_error": 0.071, "cells": 126, "mean_from_the_stack_with_no_layer": -0.345}, "r2SCAN": {"vacuum_step_hafnia_less_silica_eV": -0.966, "slab_gap_eV": 3.901, "highest_filled_state_shares": {"O": 0.66, "Si": 0.03, "Hf": 0.0, "Y": 0.01, "Tl": 0.3}, "lowest_empty_state_shares": {"O": 0.44, "Si": 0.01, "Hf": 0.35, "Y": 0.13, "Tl": 0.07}, "threshold_shift_V": -0.535, "largest_force_left_eV_per_angstrom": 0.083, "dopants": {"Tl": {"effective_coordination_number": 4.16, "oxygen_bond_angstrom": 2.65, "share_of_its_oxygens_on_Si": 0.91, "share_of_its_oxygens_on_Hf": 0.09}, "Y": {"effective_coordination_number": 5.08, "oxygen_bond_angstrom": 2.242, "share_of_its_oxygens_on_Si": 0.56, "share_of_its_oxygens_on_Hf": 0.52}}, "Si_O_Si_bridges": 40, "oxygens_on_one_Si": 16, "O_O_bonds": 0}, "structure_from_the_learned_potentials": {"cell_angstrom": [10.5, 10.5, 29.0], "elements": "O Si O O O O Si O O O Si O O O Si O O Si O Si O Si O O O Si O Si Si O Si Si O O O O Si O O O O O Si O O O O O Si Si Si Si O O O O O O O O Si O O Si Si Si O O Si O Si O O Hf O Hf Hf Hf Hf O Hf O Hf Hf O O Hf O Hf O Hf O Hf O O Hf O O O Hf O Hf O O O O O O O O O O Hf O O O O O O O O O O O Hf Hf Hf O Hf O O Hf O O O O Hf O Hf O Hf O O O O Y O O O O O O Tl Y Y Y Y O Y Tl O O", "tags": "010100001001101001000101011101000010001111011110110101011011111010010011112211221221121212112222111112212221122121222111122212211112121112222121111111111111111111", "positions_angstrom": [[2.121, 7.28, 5.198], [7.247, 8.453, 9.653], [10.264, 1.556, 7.933], [4.5, 2.125, 15.345], [2.691, 8.242, 7.688], [8.355, 8.876, 6.753], [4.831, 10.38, 6.082], [0.05, 10.174, 5.973], [8.467, 10.318, 12.093], [6.27, 8.581, 8.321], [0.687, 0.964, 6.71], [2.052, 5.9, 12.133], [1.418, 2.442, 9.891], [10.127, 7.461, 5.57], [1.013, 7.05, 11.525], [0.096, 8.623, 7.985], [5.405, 4.219, 6.348], [6.567, 5.484, 9.613], [1.073, 3.748, 7.538], [0.381, 2.865, 8.693], [3.674, 9.359, 5.504], [8.392, 3.28, 10.161], [3.021, 3.514, 5.675], [8.528, 9.492, 9.611], [0.8, 4.905, 5.214], [5.565, 2.96, 16.319], [7.667, 5.968, 13.221], [6.873, 9.828, 12.411], [0.868, 6.426, 5.782], [6.056, 5.386, 11.142], [1.425, 3.586, 5.963], [3.498, 0.993, 8.305], [4.831, 1.484, 5.608], [4.603, 10.494, 7.675], [6.703, 8.912, 13.705], [6.742, 6.724, 6.591], [9.913, 8.779, 6.523], [4.023, 2.496, 7.907], [3.073, 0.58, 9.829], [2.26, 8.473, 14.863], [1.262, 8.49, 12.156], [7.287, 4.056, 9.253], [6.857, 8.356, 6.835], [6.077, 3.715, 13.162], [3.082, 3.85, 13.514], [9.79, 3.741, 9.483], [7.537, 6.822, 9.59], [1.055, 6.288, 7.401], [2.503, 7.171, 15.758], [6.954, 4.755, 12.373], [1.317, 7.613, 8.291], [9.276, 6.302, 13.523], [0.813, 2.128, 5.56], [10.044, 6.51, 12.059], [2.126, 0.716, 7.452], [5.864, 0.576, 12.412], [2.196, 1.028, 12.247], [6.137, 9.443, 5.839], [8.422, 1.651, 10.196], [1.261, 7.173, 9.881], [3.083, 5.493, 13.394], [8.215, 3.916, 11.648], [4.405, 6.344, 13.358], [5.452, 5.758, 6.962], [9.062, 0.187, 10.612], [3.242, 7.932, 6.17], [4.287, 6.706, 6.355], [6.54, 8.861, 11.052], [4.372, 2.923, 6.364], [5.309, 5.519, 8.568], [1.717, 1.032, 10.692], [7.071, 3.022, 15.817], [2.491, 10.072, 18.146], [7.809, 5.998, 18.445], [2.529, 3.444, 21.78], [4.28, 4.858, 22.266], [4.502, 5.839, 18.104], [9.401, 3.102, 19.595], [4.279, 10.105, 22.28], [6.034, 5.97, 21.986], [5.966, 8.498, 19.568], [9.528, 3.44, 21.784], [0.779, 4.856, 22.266], [2.484, 8.768, 19.706], [1.247, 7.073, 16.829], [2.529, 0.718, 21.984], [9.608, 8.617, 19.731], [4.278, 8.731, 23.752], [0.707, 1.215, 17.39], [7.775, 3.483, 23.739], [4.166, 0.712, 18.485], [4.194, 2.085, 19.932], [9.53, 2.189, 23.368], [2.528, 8.692, 21.796], [4.276, 3.486, 23.737], [0.78, 10.104, 22.28], [0.5, 0.002, 15.708], [9.556, 4.595, 18.146], [2.444, 4.863, 18.026], [0.688, 5.898, 18.471], [7.882, 9.875, 19.946], [7.781, 4.856, 22.27], [0.779, 6.29, 23.797], [7.648, 2.011, 19.61], [4.28, 1.047, 23.796], [6.026, 3.446, 21.782], [6.027, 8.693, 21.796], [0.72, 2.162, 19.362], [7.882, 4.558, 20.155], [0.78, 1.046, 23.798], [0.782, 3.484, 23.737], [9.206, 1.92, 17.649], [2.53, 7.437, 23.376], [4.22, 4.628, 19.995], [7.785, 6.29, 23.8], [9.529, 0.713, 21.989], [6.031, 0.718, 21.986], [0.769, 9.796, 20.273], [6.206, 4.712, 18.378], [5.614, 2.135, 17.773], [4.666, 4.336, 16.519], [9.531, 5.968, 21.982], [9.528, 8.689, 21.795], [4.279, 6.291, 23.796], [6.009, 3.23, 19.686], [7.778, 10.103, 22.282], [6.03, 2.194, 23.367], [7.715, 7.408, 19.93], [2.492, 3.341, 19.567], [0.818, 4.611, 20.121], [9.843, 9.994, 18.18], [2.53, 2.194, 23.366], [4.244, 9.896, 20.162], [2.528, 5.97, 21.981], [9.552, 7.238, 18.188], [0.65, 2.822, 16.13], [7.904, 0.318, 18.087], [7.78, 1.045, 23.802], [9.531, 7.436, 23.376], [0.78, 8.731, 23.752], [6.031, 7.439, 23.377], [1.01, 7.351, 19.748], [7.775, 8.73, 23.753], [6.157, 7.212, 17.916], [2.715, 2.141, 17.736], [6.919, 7.673, 15.442], [7.949, 5.91, 16.399], [4.105, 7.429, 19.437], [2.298, 5.77, 14.87], [5.888, 10.069, 18.241], [0.217, 0.283, 10.657], [9.854, 4.98, 14.263], [0.446, 3.534, 12.574], [2.667, 3.622, 15.865], [10.027, 8.602, 16.34], [1.308, 9.928, 13.662], [9.004, 3.905, 16.018], [9.277, 7.627, 14.475], [4.678, 2.186, 13.164], [4.169, 7.95, 11.588], [3.888, 7.042, 16.556], [7.902, 9.34, 16.592]]}, "structure_after_r2SCAN": {"cell_angstrom": [10.5, 10.5, 29.0], "elements": "O Si O O O O Si O O O Si O O O Si O O Si O Si O Si O O O Si O Si Si O Si Si O O O O Si O O O O O Si O O O O O Si Si Si Si O O O O O O O O Si O O Si Si Si O O Si O Si O O Hf O Hf Hf Hf Hf O Hf O Hf Hf O O Hf O Hf O Hf O Hf O O Hf O O O Hf O Hf O O O O O O O O O O Hf O O O O O O O O O O O Hf Hf Hf O Hf O O Hf O O O O Hf O Hf O Hf O O O O Y O O O O O O Tl Y Y Y Y O Y Tl O O", "tags": "010100001001101001000101011101000010001111011110110101011011111010010011112211221221121212112222111112212221122121222111122212211112121112222121111111111111111111", "positions_angstrom": [[2.121, 7.28, 5.198], [7.283, 8.416, 9.616], [10.264, 1.556, 7.933], [4.45, 2.068, 15.058], [2.691, 8.242, 7.688], [8.355, 8.876, 6.753], [4.831, 10.38, 6.082], [0.05, 10.174, 5.973], [8.398, 10.331, 12.038], [6.27, 8.581, 8.321], [0.687, 0.964, 6.71], [1.887, 5.871, 12.007], [1.456, 2.454, 9.854], [10.127, 7.461, 5.57], [0.864, 7.033, 11.445], [0.096, 8.623, 7.985], [5.405, 4.219, 6.348], [6.611, 5.482, 9.546], [1.073, 3.748, 7.538], [0.381, 2.865, 8.693], [3.674, 9.359, 5.504], [8.37, 3.256, 10.116], [3.021, 3.514, 5.675], [8.551, 9.47, 9.587], [0.8, 4.905, 5.214], [5.564, 2.915, 15.96], [7.565, 5.876, 13.17], [6.812, 9.816, 12.305], [0.868, 6.426, 5.782], [6.066, 5.413, 11.045], [1.425, 3.586, 5.963], [3.498, 0.993, 8.305], [4.831, 1.484, 5.608], [4.603, 10.494, 7.675], [6.579, 8.941, 13.608], [6.742, 6.724, 6.591], [9.913, 8.779, 6.523], [4.023, 2.496, 7.907], [3.069, 0.558, 9.81], [2.538, 8.512, 14.556], [1.066, 8.466, 12.099], [7.306, 4.045, 9.171], [6.857, 8.356, 6.835], [5.893, 3.651, 12.961], [2.961, 3.824, 13.287], [9.795, 3.724, 9.504], [7.604, 6.797, 9.489], [1.055, 6.288, 7.401], [2.622, 7.219, 15.486], [6.846, 4.697, 12.285], [1.317, 7.613, 8.291], [9.176, 6.266, 13.354], [0.813, 2.128, 5.56], [9.871, 6.485, 11.862], [2.126, 0.716, 7.452], [5.776, 0.531, 12.183], [2.282, 1.064, 12.167], [6.137, 9.443, 5.839], [8.401, 1.628, 10.116], [1.237, 7.18, 9.846], [2.995, 5.462, 13.168], [8.132, 3.854, 11.604], [4.344, 6.257, 13.061], [5.452, 5.758, 6.962], [9.043, 0.184, 10.582], [3.242, 7.932, 6.17], [4.287, 6.706, 6.355], [6.55, 8.768, 11.004], [4.372, 2.923, 6.364], [5.309, 5.519, 8.568], [1.716, 1.046, 10.643], [7.068, 2.934, 15.455], [2.5, 10.086, 17.784], [7.852, 5.98, 18.149], [2.554, 3.455, 21.413], [4.305, 4.869, 21.898], [4.548, 5.813, 17.777], [9.425, 3.106, 19.256], [4.304, 10.116, 21.912], [6.059, 5.981, 21.618], [5.993, 8.506, 19.223], [9.553, 3.451, 21.417], [0.804, 4.866, 21.898], [2.499, 8.765, 19.34], [1.382, 7.228, 16.581], [2.554, 0.729, 21.616], [9.634, 8.628, 19.378], [4.303, 8.742, 23.384], [0.725, 1.192, 17.09], [7.8, 3.494, 23.371], [4.176, 0.709, 18.127], [4.211, 2.076, 19.587], [9.555, 2.2, 23.0], [2.554, 8.703, 21.428], [4.301, 3.497, 23.369], [0.806, 10.114, 21.912], [0.521, -0.053, 15.429], [9.615, 4.597, 17.808], [2.472, 4.874, 17.665], [0.731, 5.923, 18.123], [7.888, 9.885, 19.598], [7.806, 4.867, 21.902], [0.804, 6.301, 23.429], [7.666, 2.02, 19.278], [4.305, 1.058, 23.429], [6.052, 3.456, 21.414], [6.052, 8.704, 21.429], [0.735, 2.166, 19.039], [7.937, 4.567, 19.802], [0.805, 1.057, 23.43], [0.807, 3.495, 23.369], [9.219, 1.928, 17.32], [2.555, 7.448, 23.008], [4.232, 4.624, 19.636], [7.81, 6.3, 23.432], [9.554, 0.724, 21.621], [6.057, 0.729, 21.618], [0.798, 9.81, 19.901], [6.236, 4.7, 18.066], [5.629, 2.128, 17.434], [4.709, 4.309, 16.182], [9.556, 5.979, 21.614], [9.553, 8.7, 21.427], [4.304, 6.302, 23.428], [6.015, 3.198, 19.337], [7.803, 10.114, 21.914], [6.055, 2.205, 22.999], [7.756, 7.424, 19.6], [2.51, 3.342, 19.223], [0.856, 4.628, 19.758], [9.855, 10.015, 17.852], [2.555, 2.205, 22.998], [4.251, 9.897, 19.794], [2.553, 5.981, 21.613], [9.581, 7.23, 17.84], [0.661, 2.764, 15.787], [7.904, 0.325, 17.751], [7.805, 1.055, 23.434], [9.556, 7.447, 23.008], [0.805, 8.742, 23.384], [6.056, 7.45, 23.01], [1.015, 7.353, 19.427], [7.8, 8.741, 23.385], [6.201, 7.198, 17.616], [2.716, 2.151, 17.424], [6.821, 7.611, 15.259], [7.934, 5.838, 16.12], [4.119, 7.431, 19.071], [2.297, 5.799, 14.665], [5.898, 10.076, 17.902], [0.207, 0.324, 10.669], [9.867, 4.992, 14.074], [0.362, 3.432, 12.523], [2.659, 3.625, 15.606], [9.976, 8.59, 16.037], [1.436, 9.946, 13.512], [8.984, 3.835, 15.744], [9.172, 7.607, 14.255], [4.512, 2.101, 12.875], [4.09, 8.032, 11.528], [4.044, 7.031, 16.206], [7.896, 9.306, 16.339]]}, "run_times": ["melt and quench of 2 cells with the learned potential PET-MAD, 64 runs (162 atoms): 1,993 to 5,493 s each on 4 vCPUs (AMD EPYC, Intel Xeon).", "r²SCAN relaxation, 126 runs (162 atoms): 98 to 1,571 s each on 16 vCPUs (AMD EPYC, Intel Xeon).", "HSE06 single point, 3 runs (162 atoms): 834 to 1,563 s each on 16 vCPUs (Intel Xeon)."]}